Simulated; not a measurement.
{"film": "amorphous In–Ga–Zn oxide (In:Ga:Zn = 2:1:3)", "defect": "an oxygen vacancy", "method": "Plane-wave PAW DFT in VASP 6.6.1, with the potentials In_d, Ga_d_GW, Zn, O and H, at 450 eV, in a periodic amorphous cell of about 72 metal atoms, made self-consistent at the one k-point (¼, ¼, ¼). Each run begins with a rough one in PBEsol, which in a charged cell gives a BRMIX warning, as it starts from neutral atoms. Every run is a single point at a structure that r²SCAN relaxed in our DFT code, in a cell that a learned potential had quenched. A defect's structure is a minimum from a search about one site. It needn't be the lowest there, nor its charge the stable one. The cell has one defect for about 100 O, and a uniform background cancels any charge. Its O are matched to the perfect film's by the least movement, which also names any vacant site, and a distance from the defect is from the nearest of that site and its H. r²SCAN and LAK are meta-GGAs, and HSE06 is a screened hybrid. A shift is a core electron's binding energy, as XPS sees it, less its element's mean in the perfect cell. An initial-state shift has no hole, and is that of the depth of r²SCAN's 1s level, for the metals too. A shift with the hole comes from the cost in total energy of taking an electron from one atom's O 1s, In 3d, Ga 2p or Zn 2p shell and out of the cell, while the valence electrons relax, without spin, and the atoms and the other core electrons are held. That cost less the 1s level's depth is set against its mean over eight O, or two atoms of that metal, drawn at random from the perfect cell, and the difference is added to the initial-state shift. A defect's cell is aligned with the perfect one on the levels of the half of the atoms that lie furthest from the defect. The atoms described are any hydroxyl's O, the nearest metal to any H on metal and, where electrons are trapped, the nearby metal or pair of metals whose spheres gain most s electrons in r²SCAN. Beside an H, those must also match the metals that hold the electrons in our DFT code. If that leaves no O or no metal, the most changed one is added, which is that within 4 Å whose 1s level the defect moves most, up or down. In, Ga and Zn count as bonded to O within 2.65, 2.35 and 2.5 Å, and to H within 2.45, 2.2 and 2.25, and H to O within 1.3.", "film's_making": "The film is modelled by 7 cubic, periodic and stoichiometric cells of 162 atoms, with no surface and no hydrogen of their own. A learned potential cooled each from a melt, at 10 K/ps from 1,900 to 700 K, at no pressure. 3 more of this film's cells were dropped for beginning to crystallise. r²SCAN relaxed the cells to zero pressure, though a cube keeps a shear stress of about 1 GPa, and aged them: it put a vacancy (neutral, and +2) or a proton at each O, or a hydride beside each metal atom, relaxed, undid that and relaxed again, and kept any form that was over 0.04 eV lower with no O–O or metal–metal bond. A wider search can still find lower ones. A sputtered or ALD film isn't made so, and its structure may differ.", "known_errors": "An initial-state shift can have the wrong sign beside a defect: in our first 450 or so defects, r²SCAN's hole added 0.4 to 1.0 eV at a hydroxyl, and took 0.3 to 1.0 eV from a metal with trapped electrons, 0.2 ± 0.1 from a hydride's metal and 0.1 ± 0.2 from an O beside a vacancy. Beside a charged defect that was alone, with no free carriers, the shifts would be roughly 0.2 eV higher for each positive charge and lower for each negative one, which can be 100% of them, and that isn't added. The few drawn atoms leave the zero of the shifts with a hole unsure by about 0.04 eV, or 8% of a shift of 0.5 eV. In five defects' cells, a cutoff of 600 eV or four k-points moved r²SCAN's shifts by at most 0.01 eV, or 2% of their mean size. Between gases, such shifts were within about 5% of those of PySCF with all electrons, though each metal had only two or three gases. No larger cell was tried, and no second code has repeated a film.", "lab_check": "Against hydroxyls' measured O 1s shifts in eight crystalline hydroxides and oxyhydroxides, r²SCAN's were 14% (0.16 eV) off on average, mostly too small, which passes our bar of 25%. LAK's and HSE06's were 12% off. In amorphous InGaZnO₄, ZnGa₂O₄ and ZnAl₂O₄, seven separations of O 1s from a metal's line, less the same in that metal's own oxide, were 92% (0.23 eV) off in r²SCAN, which misses that bar, though the sources themselves scatter by 0.1 to 0.3 eV. The shifts of metal–metal bonds in GaSe and InSe had the right sign and were 33% too small, but are too few for a test. No shift at a vacancy or a hydride was checked.", "series": "XPS shifts: oxygen vacancies in amorphous In–Ga–Zn oxide (In:Ga:Zn = 2:1:3)", "cell": {"name": "cell 3, site 151", "atoms_with_no_defect": "In24 Ga12 Zn36 O90", "side_Å": 12.69, "film's_density_g/cm³": 6.06}, "charge": "+2", "metals_about_the_vacant_site_in_the_perfect_film": "In2Zn", "atoms_within_4_Å_of_the_defect_or_described_below,_by_their_numbers_in_this_cell,_xyz_in_Å": "the vacant site: 0.00 0.00 0.00; Zn 56: -1.64 -0.10 1.30; O 152: -1.01 -1.98 0.68; O 130: -1.78 1.62 0.20; In 21: -0.51 -1.95 -1.37; In 6: 2.25 1.01 1.25; O 155: 1.61 -0.99 2.03; O 77: -2.03 -0.77 -2.06; O 87: 0.90 2.78 1.06; O 120: 1.49 -2.30 -1.49; Zn 54: 0.65 -2.61 1.58; Zn 65: -0.56 3.08 -0.14; In 12: -2.13 1.32 -2.00; O 158: -0.28 2.59 -2.06; O 146: 2.68 1.91 -0.71; O 83: -1.24 0.21 3.17; Zn 67: 1.57 2.08 -2.32; O 127: -3.60 -0.16 1.02; Zn 68: 2.26 -1.12 -2.86; O 76: 1.52 0.54 -3.48; O 135: 1.63 1.41 3.27", "about_this_form": ["The film doesn't go back once this defect is undone, so its changes include a lasting rearrangement."], "atoms": [{"line": "O 1s of atom 152", "is": "the most changed O within 4 Å", "neighbours_(and_how_many_O_each_metal_has)": "Zn at 2.00 Å (4 O), Zn at 2.02 Å (4 O), Zn at 2.07 Å (4 O), In at 2.12 Å (4 O)", "from_the_defect_Å": 2.32, "in_the_perfect_film": "Zn at 1.86 Å (4 O), Zn at 1.90 Å (4 O), In at 2.09 Å (5 O)", "moved_from_there_Å": 0.85, "initial-state_shift_in_r²SCAN_eV": 0.73, "of_which_the_change_from_the_perfect_film_eV": 1.06, "shift_with_the_hole_eV": {"r²SCAN": 0.55, "LAK": 0.56, "HSE06": 0.57}}, {"line": "In 3d of atom 21", "is": "the most changed metal within 4 Å", "neighbours": "O at 2.03, 2.05, 2.07 and 2.12 Å; nearest metal In at 3.11 Å", "from_the_defect_Å": 2.44, "in_the_perfect_film": "O at 2.09, 2.12, 2.12, 2.16 and 2.22 Å; nearest metal Zn at 3.14 Å", "moved_from_there_Å": 0.36, "initial-state_shift_in_r²SCAN_eV": 0.42, "of_which_the_change_from_the_perfect_film_eV": 0.6, "shift_with_the_hole_eV": {"r²SCAN": 0.38, "LAK": 0.36, "HSE06": 0.46}}], "other_atoms_within_4_Å": {"columns": "the atom (and its neighbours), its distance from the defect in Å, its initial-state shift in r²SCAN, and the change in that from the perfect film, in eV", "rows": ["Zn 56 (4 O) 2.10 0.06 0.33", "O 130 (In2Zn2) 2.41 -0.02 0.20", "In 6 (6 O) 2.76 0.39 0.31", "O 155 (In2Zn2) 2.77 0.07 0.26", "O 77 (In3) 3.00 0.03 0.07", "O 87 (In3Zn) 3.11 0.26 0.18", "O 120 (In2Zn) 3.12 0.52 0.28", "Zn 54 (4 O) 3.12 0.12 0.41", "Zn 65 (4 O) 3.13 0.00 0.17", "In 12 (6 O) 3.20 0.02 -0.12", "O 158 (In2Zn2) 3.32 0.01 -0.01", "O 146 (In2Zn2) 3.37 0.07 0.05", "O 83 (InZn3) 3.41 -0.04 0.07", "Zn 67 (4 O) 3.49 -0.34 -0.11", "O 127 (InGaZn2, was GaZn3) 3.75 -0.09 -0.05", "Zn 68 (4 O) 3.82 -0.11 -0.16", "O 76 (InZn2) 3.84 -0.27 -0.18", "O 135 (In4) 3.92 -0.31 0.08"]}, "initial-state_shifts_in_r²SCAN_of_the_cell's_89_O": {"mean_change_from_the_perfect_film_of_the_12_within_4_Å_eV": 0.17, "greatest_eV": {"here": 0.93, "at_the_same_sites_in_the_perfect_film": 0.71}, "number_over_+0.8_eV": {"here": 1, "at_the_same_sites_in_the_perfect_film": 0}}, "rough_addition_to_the_shifts_beside_the_defect_if_it_were_alone,_with_no_background_or_free_carriers,_as_a_point_charge_in_the_film's_calculated_static_permittivity_eV": 0.37, "mean_seconds_for_one_hole_on_16_vCPUs,_with_the_last_two_starting_from_r²SCAN's_orbitals": {"the start in PBEsol": 174, "r²SCAN": 290, "LAK": 400, "HSE06": 2200}, "run_times": ["r²SCAN ground state, with core levels and field gradients, in VASP, 2 runs (161 to 162 atoms): 586 to 637 s each on 16 vCPUs (AMD EPYC, Intel Xeon).", "single points with a core hole in r²SCAN, then LAK, then HSE06, in VASP, 2 runs (161 atoms): 2,577 to 3,553 s each on 16 vCPUs (AMD EPYC, Intel Xeon).", "LAK ground state, with core levels and field gradients, in VASP (161 atoms): 573 s on 16 vCPUs (AMD EPYC).", "HSE06 ground state, with core levels and field gradients, in VASP (161 atoms): 3,524 s on 16 vCPUs (AMD EPYC)."]}